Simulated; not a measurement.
{"formula": "Lu2Ge2O7", "space_group": "P-1", "property": "point defect", "of": {"defect": "interstitial Ge"}, "method": {"name": "HSE06 supercell at one k-point, with the atoms held where r²SCAN left them after a search in PBEsol, and corrected for its size", "program": "VASP 6.6.1, with our DFT code for the band gap and the permittivities, and pydefect 0.10.1 for the correction"}, "notes": ["Charges from +4 to −2 were calculated, in a supercell of 88 atoms whose images lie 9.9 Å apart. There, at one mean-value k-point, away from Γ, VASP relaxed 26 defect structures with PBEsol, and then, with r²SCAN, the best at each charge that the defect held. A relaxation stops, often at its first step in the second functional, once it is predicted to gain under 4 meV more in the first or 8 meV in the second, and that gain is counted. One that runs out of steps may have up to 50 meV left. The size correction (after Kumagai and Oba) uses a static permittivity of 11.0 to 14.9 by axis.", "Only its likeliest places were calculated, so a lower one may have been missed. Only the nearest neighbours are listed, so longer bonds may be left out.", "The remaining notes are on the crystal's structure and ground state.", "The gap in r²SCAN is typically 20 to 30% too narrow, by our tests."], "caution": "Some of these results are doubtful; see the notes after them.", "values": {"host_band_gap_eV": 5.3, "stable_charges": [4, 2, 0, -2], "transition_levels": [{"charges": "+4/+2", "above_valence_band_eV": 2.54, "below_conduction_band_eV": 2.76}, {"charges": "+2/0", "above_valence_band_eV": 3.45, "below_conduction_band_eV": 1.85}, {"charges": "0/-2", "above_valence_band_eV": 4.48, "below_conduction_band_eV": 0.83}]}, "structure": {"cell": {"a": 6.583, "b": 6.795, "c": 6.824, "alpha": 83.87, "beta": 63.16, "gamma": 82.19}, "sites": [["Lu", "2i", 0.2313, 0.4462, 0.2434], ["Lu", "2i", 0.2447, 0.8444, 0.8366], ["Ge", "2i", 0.2302, 0.9387, 0.3514], ["Ge", "2i", 0.298, 0.3336, 0.7299], ["O", "2i", 0.0385, 0.9008, 0.6403], ["O", "2i", 0.1369, 0.1613, 0.9271], ["O", "2i", 0.1435, 0.4632, 0.5959], ["O", "2i", 0.2555, 0.7657, 0.1692], ["O", "2i", 0.3516, 0.5114, 0.87], ["O", "2i", 0.3921, 0.1442, 0.2453], ["O", "2i", 0.4481, 0.7937, 0.4518]], "relaxed_in": "r²SCAN", "starting_structure": "a calculated one from the Open Quantum Materials Database"}, "ground_state": {"method": "r²SCAN", "program": "our DFT code", "energy_above_hull_meV_per_atom": 46, "magnetic_order": "none"}, "notes_on_the_results": {"notes": ["VASP then ran HSE06 on seven of the defect's structures and on the perfect cell, with the atoms held. Those are the states that were stable in r²SCAN or might become so, and the hybrid hasn't tested any other charge. The valence-band top is the perfect cell's highest level, moved by r²SCAN's step from its k-point to the true top, and the gap of 5.3 eV is HSE06's by our DFT code.", "As the Fermi level rises through the gap, the defect's charge goes from +4 to +2, then 0, then −2. (+4/+2) lies 2.54 eV above the valence-band top and 2.76 eV below the conduction-band bottom. It takes more than one electron at once (negative U), and there the charge +3 lies 0.88 eV higher. (+2/0) lies 3.45 eV above the valence-band top and 1.85 eV below the conduction-band bottom. It takes more than one electron at once (negative U), and there the charge +1 lies 0.32 eV higher. (0/−2) lies 4.48 eV above the valence-band top and 0.83 eV below the conduction-band bottom. It takes more than one electron at once (negative U), and there the charge −1 lies 0.47 eV higher.", "Counting from the valence-band top, the study from r²SCAN's energies, in the same gap, has (+4/+2) at 2.42 eV; (+2/0) at 3.39 eV; (0/−2) at 4.34 eV.", "At a charge of +2, it has 3 O at 1.86 to 1.93 Å, and one Lu atom has moved 1.0 Å away from it. At a charge of 0, it has 2 O at 1.85 to 1.94 Å, and one O atom has moved 1.6 Å away from it. At a charge of +4, it has 5 O at 1.76 to 2.13 Å, and one Ge atom has moved 1.7 Å away from it. At a charge of −2, it has 2 O at 1.90 to 1.97 Å, and 2 O atoms have moved 1.3 Å off their sites.", "At a charge of 0 at least one starting structure didn't settle, or rearranged the whole cell, and is left out.", "HSE06 often makes so wide a gap too narrow, by a few tenths of an eV or, in the widest, by over 2 eV, so levels may lie further from one edge or both than is given, and one just inside the true gap may be missed.", "The remaining notes are on the crystal's structure and ground state.", "The crystal's relaxation began in space group P1 with 22 atoms in the primitive cell, and ended within 0.03 Å of the higher symmetry of space group P-1.", "The crystal lies 46 meV per atom above another structure of this formula, one built by analogy with a form of Ho₂Ge₂O₇, in space group Fd-3m.", "Another structure of this formula, a measured one (COD 1563634) in space group P4_12_12, lies 28 meV per atom below the crystal."], "on_the_method": {"known_error": "This sort of defect wasn't checked systematically, but donors' levels deeper than 0.1 eV were 0.3 eV from measured ones on average, and anion vacancies' 0.5 eV."}}, "run_times": {"this_property": ["Our DFT code, r²SCAN single point (22 atoms, 36 k-points): 20 s on 4 vCPUs (AMD EPYC).", "Our DFT code, r²SCAN single point (22 atoms, 180 k-points): 25 s on 16 vCPUs (AMD EPYC).", "Our DFT code, HSE06 single point with band energies (22 atoms, 3×3×3 k-mesh, bands at 1 k-point): 1.9 min on 16 vCPUs (AMD EPYC).", "Our DFT code, r²SCAN single point with band energies (22 atoms, 80 k-points, bands at 4 k-points): 16 s on 16 vCPUs (AMD EPYC).", "Our DFT code, r²SCAN DFPT Γ-point phonons, permittivity and Born charges with their ground state (22 atoms, 36 k-points, further k-points of its own for the field's response): 54 s on 16 vCPUs (AMD EPYC).", "pydefect, finite-size charge corrections, 34 runs: 2 to 4 s each on 4 vCPUs, summing to 82 s.", "Its runs, timed or not, include those on the perfect crystal, and the semilocal search for the defect's structures."]}}